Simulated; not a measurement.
{"formula": "VO2F", "space_group": "Pnma", "property": "large polarons", "method": {"name": "r²SCAN+rVV10, by Fröhlich's model and Feynman's solution of it, from the band masses, the Born charges and the vibrations at Γ, with the response to a field in r²SCAN", "program": "dft", "known_error": "In our tests on six simple semiconductors and halides, the electrons' coupling lay within 20% of the value that follows from measurements in five (listed by Devreese, arXiv:cond-mat/0004497) and was half of it in CuCl (whose measured phonon we took from memory), and holes, edges of d or f bands and compounds of Pb, Bi or Po weren't tested."}, "notes": ["Masses are in electron masses, at the polar phonons' energy from each band edge, and α is the Fröhlich coupling. The model leaves out short-range forces, which can trap a carrier whatever its α.", "Here k is in the reciprocal vectors of the cell that is given.", "The remaining notes are on the crystal's structure and ground state.", "In our tests on thirteen oxides of pentavalent V, the gap in r²SCAN was from 13% narrower than the measured one to 30% wider, and more often wider."], "values": {"electron_frohlich_coupling": 4.04, "electron_polaron_binding_meV": 322, "electron_polaron_mass_m_e": 16, "hole_frohlich_coupling": 3.87, "hole_polaron_binding_meV": 310, "hole_polaron_mass_m_e": 9.4, "mean_longitudinal_polar_phonon_meV": 75}, "structure": {"cell": {"a": 12.562, "b": 3.554, "c": 4.208}, "sites": [["V", "4c", 0.0924, 0.25, 0.1109], ["O", "4c", 0.0927, 0.25, 0.484], ["O", "4c", 0.4373, 0.25, 0.5027], ["F", "4c", 0.2253, 0.25, 0.0048]], "relaxed_in": "r²SCAN+rVV10", "starting_structure": "a calculated one from the Materials Project"}, "ground_state": {"method": "r²SCAN+rVV10", "program": "dft", "energy_above_hull_meV_per_atom": 8, "magnetic_order": "none"}, "notes_on_the_results": {"notes": ["ε∞ is 4.10 and ε₀ is 11.7, and 1/ε∞ − 1/ε₀, as a mean over directions, is 0.138. The longitudinal polar modes that screen most lie between 22 and 132 meV. One mean stands for them only roughly.", "Electrons, at Γ: the conductivity mass is 5.0, and α uses ⟨√m⟩² = 4.6. Summed over the polar modes, α is 4.04, and with a mean phonon of 75 meV the length √(ħ/2mω) is 3.3 Å. The polaron is bound by 322 meV, and its mass is 16. With the band's anisotropy, the coupling adds to the polaron's mass, to first order, as α = 5.03 would in a round band. By direction and band, the masses run from about 2.2 to 8.7 or more, so one mass stands for them only roughly. So heavy a carrier, with so short a length, may really be a small polaron, which this model doesn't describe. Another valley at a point near k = (0, 0.36, 0), 0.12 eV further from the gap, is left out.", "Holes, at the zone-boundary point k = (0, 0.5, 0.5): the conductivity mass is 2.6, and α uses ⟨√m⟩² = 3.8, over 2 bands. Summed over the polar modes, α is 3.87, and with a mean phonon of 76 meV the length √(ħ/2mω) is 3.6 Å. The polaron is bound by 310 meV, and its mass is 9.4. With the band's anisotropy, the coupling adds to the polaron's mass, to first order, as α = 5.39 would in a round band. The bands' mixing, which is left out, would make the polaron heavier. By direction and band, the masses run from about 1.1 to 21 or more, so one mass stands for them only roughly. So heavy a carrier, with so short a length, may really be a small polaron, which this model doesn't describe. The band is no ellipsoid, and by a rough estimate its warping could change the polaron's mass by a tenth to a fifth.", "Each band within 0.12 eV of an edge is calculated out to 0.4 Å⁻¹ from it, and interpolated smoothly between the calculated directions. The conductivity mass is from the carriers' mean squared speed in those bands, by Boltzmann's weights. Their kT is set to two fifths of the phonons' energy, so that a parabolic band's current would be carried at that energy.", "For the coupling and the range of masses, a band is taken as a parabola in each direction, which understates α and the polaron's mass where it flattens further out. Where it doesn't reach the phonons' energy, the parabola is fitted where it comes nearest to that, and is rough. In the coupling, a split-off band counts by its Boltzmann factor at 300 K, or is left out if it's over 0.04 eV away and flat in some direction. A polaron's mass is the conductivity mass times the factor that Feynman's whole solution gives for the ellipsoid that best fits its band.", "The remaining notes are on the crystal's structure and ground state.", "Another structure of this formula, one from the Materials Project in space group Cc, lies 8 meV per atom below the crystal."]}, "run_times": {"this_property": ["r²SCAN+rVV10 finite-difference Γ-point phonons with their ground state (16 atoms, 100 k-points): 2.5 min on 16 vCPUs (Intel Xeon).", "r²SCAN DFPT permittivity and Born charges with their ground state (16 atoms, 100 k-points, further k-points of its own for the field's response): 22 s on 16 vCPUs (Intel Xeon).", "r²SCAN+rVV10 single point with band energies, 2 runs (16 atoms, 48 k-points, bands at 56 k-points): 6 to 7 s each on 16 vCPUs (Intel Xeon).", "r²SCAN+rVV10 single point with band energies, 3 runs (16 atoms, 48 k-points, bands at 8 k-points): 11 to 12 s each on 4 vCPUs (Intel Xeon), summing to 34 s.", "r²SCAN+rVV10 single point with band energies (16 atoms, 48 k-points, bands at 169 k-points): 40 s on 4 vCPUs (Intel Xeon).", "Together these used 54 vCPU-minutes."]}}